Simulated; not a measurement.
{"formula": "AuSn", "space_group": "P6_3/mmc", "property": "barrier to an atom's migration", "of": {"atom": "Au", "mechanism": "vacancy", "path": "the easiest"}, "method": {"name": "r²SCAN in a supercell, on paths from nudged elastic bands in the learned potential PET-MAD", "program": "The DFT code, with UPET 0.3.1 and ASE 3.30 for the paths", "known_error": "For vacancies in eight pure metals in our tests, plain r²SCAN missed measured barriers by 0.12 eV on average."}, "notes": ["The barrier is the least energy, above the lowest form of one isolated vacancy, at which the hops that were found join into an endless path. The energy to make the vacancy, its binding to other defects, and zero-point motion are left out.", "The supercell has 48 atoms and repeats every 10.4 Å, with the crystal's lattice held. The vacancy is neutral, since the crystal is a metal.", "The potential's own values, the neighbours at the saddle and the size corrections come from structures that the learned potential PET-MAD relaxed and DFT didn't. The potential was trained on r²SCAN.", "For the vacancy and the saddle, DFT's energy is that of a structure which the potential relaxed and DFT didn't, since DFT's forces on it were already small. Only hops between Au's own sites were tried, though in an alloy a path through another element's may be lower.", "Each energy has its own size correction, for the strain between the defect and its periodic copies, which the potential finds in a cell of 288 atoms.", "The search follows a limited number of forms and hops, and can miss a lower path.", "Fixed settings of the search for hops, unless a run says otherwise: BFGS relaxes the defect's forms to 0.015 eV/Å or for 150 steps, whichever comes first. A band starts with 5 to 9 images between its ends, and has springs of 1 eV/Å² and the improved tangent. FIRE moves it to 0.3 eV/Å or for 25 steps, and then, with its top image climbing and looser limits for the others, to 0.04 eV/Å or for 80 steps. A band that passes a resting place is split there. A top image that hasn't settled is then moved on its own, by BFGS. A hop is given up if its ends relax to other places, if over 0.12 eV/Å is left on its top image, or if an atom jumps over 2.2 Å between images. In a larger cell BFGS relaxes each form and saddle to 0.01 eV/Å or for 110 steps, with a saddle kept from moving along its band. Any band still running 120 minutes into the search is stopped, and so is any relaxation at 180 minutes.", "Fixed settings of DFT's correction of a hop: it takes up to 10 quasi-Newton steps, which start from the potential's force constants and move no atom over 0.2 Å. They end once the next is predicted to change the energy by under 0.02 eV, or 0.06 after the last that is allowed, and that change is added. A saddle whose first forces reach 0.15 eV/Å (rms) is also tested by a step off it.", "The values leave out spin–orbit coupling."], "values": {"barrier_eV": 0.56, "path_crosses_the_crystal": "along c", "hops_calculated_in_DFT": [{"between": "two Au sites", "length_Å": 2.8, "direction": "along c", "saddle_above_the_lowest_form_eV": 0.56}], "neighbours_of_the_moving_atom": {"at_the_limiting_saddle": "3 Sn at 2.66 Å, 6 more Sn at 3.66 to 3.70 Å and 14 Au at 3.96 to 4.61 Å", "nearest_other_atom_there": "Sn at 5.07 Å", "nearest_Sn_there_had_they_not_moved": "2.51 Å", "nearest_Sn_when_it_is_on_its_lattice_site": "6 at 2.88 Å"}, "size_correction_in_the_barrier_eV": 0.01, "by_the_learned_potential_alone": {"barrier_eV": 0.47, "energies_along_the_limiting_hop_without_size_correction_eV": [0.0, 0.12, 0.37, 0.46, 0.34, 0.11, 0.01], "limiting_hop_bows_by_Å": 0.0}}, "structure": {"cell": {"a": 4.355, "c": 5.602}, "sites": [["Au", "2a", 0, 0, 0], ["Sn", "2c", "1/3", "2/3", 0.25]], "relaxed_in": "r²SCAN", "starting_structure": "a measured one from the Crystallography Open Database"}, "ground_state": {"method": "r²SCAN", "program": "dft", "energy_above_hull_meV_per_atom": 0, "magnetic_order": "none"}, "notes_on_the_results": {"notes": ["On the potential's vacancy and saddle, r²SCAN found forces of 0.04 eV/Å (rms), so small that the energy to be gained by relaxing was only estimated.", "No barrier is given for all three directions, since the lowest path that was found between Au's own sites needs a hop of 4.36 Å, while Sn's lie 2.88 Å from them, so that a cycle of jumps through those, which isn't tried, may be lower.", "In the supercell the potential has 0.46 eV for the saddle that limits its own easiest path, and on the same structures, with no atom moved, a second potential, PET-OMat, has 0.59 eV."]}, "run_times": {"this_property": ["The learned potential PET-MAD, relaxations and nudged elastic bands for a vacancy's hops (47 atoms, at least 3 paths, minima and saddles relaxed again with 287 atoms): 2.3 min on 16 vCPUs (Intel Xeon).", "The learned potential PET-MAD, finite-difference Hessian to precondition DFT's steps, 2 runs (47 atoms): 46 to 48 s each on 4 vCPUs (AMD EPYC).", "r²SCAN single point, 2 runs (47 atoms, 54 k-points): 87 s to 3.9 min each on 16 vCPUs (Intel Xeon).", "Together these used 2.1 vCPU-hours."]}}